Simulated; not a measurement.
{"formula": "CrPd5Sb", "space_group": "P4/mmm", "property": "Bader charges", "method": {"name": "r²SCAN, with Bader's analysis of the density", "program": "our DFT code", "known_error": "In our tests on over 100 crystals, our DFT code's and VASP's mean charges of an element differed by 0.01 e in the median, and by about 0.3 e at most, in perchlorates, where our DFT code's match a calculation with all the electrons."}, "notes": ["A Bader charge is not an oxidation state: in a salt it's usually smaller, and in an alloy it also counts how the atoms share the space.", "Our own script averages the atoms' charges, and gives any maximum of the density on a bond between two like atoms of a non-metal or metalloid to those atoms.", "Electrons between the atoms, as in an electride, count as an atom's unless the density has a maximum there.", "The values leave out spin–orbit coupling.", "The remaining notes are on the crystal's structure and ground state.", "r²SCAN puts the magnetic metals Cr, Fe and Co too low in energy beside many of their compounds, so one that has been made can seem unstable, most of all where that element is among its competing phases.", "r²SCAN can give a metal moments that are too large, or that the real one lacks, and can choose the wrong order."], "structure": {"cell": {"a": 3.974, "c": 7.371}, "sites": [["Cr", "1a", 0, 0, 0], ["Pd", "1c", 0.5, 0.5, 0], ["Pd", "4i", 0, 0.5, 0.2632], ["Sb", "1d", 0.5, 0.5, 0.5]], "relaxed_in": "r²SCAN", "starting_structure": "a calculated one from the Alexandria database"}, "values": {"mean_charges_e": {"Cr": 0.99, "Pd": -0.33, "Sb": 0.66}, "mean_basin_volumes_Å3": {"Cr": 11.2, "Pd": 17.4, "Sb": 18.2}}, "ground_state": {"method": "r²SCAN", "program": "our DFT code", "energy_above_hull_meV_per_atom": 25, "magnetic_order": "antiferromagnetic"}, "run_times": {"this_property": ["Our DFT code, r²SCAN single point with Bader charges (14 atoms, 392 k-points, spin-polarised): 35 s on 16 vCPUs (AMD EPYC)."]}}